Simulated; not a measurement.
{"formula": "PtCu6Zn", "space_group": "P4/mmm", "property": "optical response and colour of a metal", "method": {"name": "r²SCAN", "program": "dft", "known_error": "In our tests on 21 metals, its reflectance near 633 nm missed the measured one by 4 percentage points in the median, but by 19 to 28 in copper, TiN and AuAl₂, and in an earlier test by 38 in VN."}, "notes": ["The spectrum is that of independent particles, without local fields or spin–orbit coupling. The free electrons' damping isn't calculated, but taken as 0.1 eV. The transitions between bands are smeared by 0.1 eV, and their lifetimes, which would smooth peaks and dips, are left out.", "A reflectance is a flat surface's at normal incidence, and the colour is that of its mirror reflection in daylight. They and ε are means over polarisations. The film is free-standing and has that mean ε, and the sunlight is AM1.5G. The sphere is far smaller than the wavelength, and a value for a range is a mean over photon energy.", "r²SCAN puts the filled d bands of Cu too high, so any transitions from them begin too low, in a true metal by some tenths of an eV.", "The lowest plasmon is taken as the first energy at which ε₁ rises through zero with an ε₂ under 2, or under 5 if that zero is sharp."], "values": {"unscreened_plasma_energy_of_free_electrons_eV": 6.16, "least_unscreened_plasma_energy_over_polarisations_eV": 6.03, "polarisation_of_plasmon_and_onset": "none, as they are those of the mean ε", "lowest_plasmon_eV": null, "interband_onset_eV": null, "reflectance_percent": {"450 nm": 57, "550 nm": 67, "633 nm": 72, "650 nm": 73}, "permittivity_at_633_nm": {"ε1": -13, "ε2": 12}, "interband_ε2": {"0.5 eV": 151, "0.75 eV": 83, "1 eV": 34, "1.25 eV": 20, "1.5 eV": 15, "2 eV": 12, "3 eV": 8.1, "5 eV": 5.8}, "plasmonic_quality_−ε1/ε2_at_633_nm": 1.0, "colour_CIELAB": {"L*": 85, "a*": 1, "b*": 8, "C*": 8}, "sunlight_absorbed_by_an_opaque_piece_percent": 25, "daylight_through_a_10_nm_film_percent": 32, "width_of_hyperbolic_range_eV": 0.0, "absorption_of_a_small_sphere_in_water_um2_per_um3": {"400 to 700 nm": 23, "700 to 1350 nm": 2.7}, "mean_interband_ε2_from_800_to_2500_nm": 54}, "structure": {"cell": {"a": 5.171, "c": 3.654}, "sites": [["Pt", "1a", 0, 0, 0], ["Cu", "2f", 0, 0.5, 0], ["Cu", "4k", 0.2543, 0.2543, 0.5], ["Zn", "1c", 0.5, 0.5, 0]], "relaxed_in": "r²SCAN", "starting_structure": "a calculated one from the Alexandria database"}, "ground_state": {"method": "r²SCAN", "program": "dft", "energy_above_hull_meV_per_atom": 45, "magnetic_order": "none"}, "notes_on_the_results": {"notes": ["The free electrons' plasma energy is 6.16 eV (6.0 across c and 6.4 along c). The mean ε₁ first rises through zero at 9.64 eV, but with an ε₂ of 2.4 that is too damped to count as a plasmon. With such a loss a zero counts only if its width is under a fifth of its energy, and this one's width is 7.82 eV. The mean ε has no plasmon up to 24 eV.", "The mean ε₂ of the transitions between bands is already over 1 at 0.3 eV, the lowest energy that is looked at, so no onset is given.", "The absorption of a small sphere of it in water has no strong, clear peak between 0.5 and 5 eV, but rises to 69 μm² per μm³ by 5 eV. The sphere's plasmon needs ε₁ near −3.5 and a small ε₂.", "From 4.93 eV to 5.17 eV, ε₁ is negative for one polarisation and positive for another. But to count as hyperbolic it has to be larger in size than ε₂ in both, and no such range is 0.05 eV wide. Within that stretch it comes nearest at 5.04 eV, where ε is −0.52 + 6.1i across c and 0.42 + 5.7i along c."]}, "run_times": {"this_property": ["r²SCAN single point with independent-particle optics (8 atoms, 588 k-points, 294-point k-mesh for the optics, 111 bands, k·p interpolation between the k-points): 89 s on 4 vCPUs (AMD EPYC)."]}}